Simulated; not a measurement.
{"formula": "K2CdPt2O6", "space_group": "C2/m", "property": "band gap under pressure", "method": {"name": "r²SCAN, from cells of slightly less and more volume with the shape and atoms relaxed, at 0 K", "program": "dft", "known_error": "In our tests of r²SCAN on nine mostly stiff crystals without moments, the gap's dE/d ln V was on average 1.0 eV from the measured one and its dE/dP 7 meV per GPa, though a soft crystal's error per GPa can be many times that."}, "notes": ["The slopes leave out spin–orbit coupling, which can change them.", "The remaining notes are on the crystal's structure and ground state.", "The gap of an oxide of Zn, Cd, In or tetravalent Sn in r²SCAN is often half the real one."], "structure": {"cell": {"a": 5.5, "b": 9.697, "c": 6.289, "beta": 106.25}, "sites": [["K", "4g", 0, 0.1616, 0], ["Cd", "2c", 0, 0, 0.5], ["Pt", "4h", 0, 0.3343, 0.5], ["O", "4i", 0.3072, 0, 0.3254], ["O", "8j", 0.2327, 0.1817, 0.6718]], "relaxed_in": "r²SCAN", "starting_structure": "a guess, made by putting other elements into another crystal's structure, and relaxing or resizing it with learned potentials"}, "values": {"gap_slope_with_pressure_meV_per_GPa": 28.5, "gap_slope_with_log_volume_eV": -2.33, "least_direct_gap_slope_with_log_volume_eV": -2.26, "hydrostatic_bulk_modulus_GPa": 81.5}, "ground_state": {"method": "r²SCAN", "program": "dft", "energy_above_hull_meV_per_atom": 0, "band_gap_eV": 1.92, "band_gap_with_spin_orbit_eV": 1.88, "magnetic_order": "none"}, "notes_on_the_results": {"notes": ["With 2% less and more volume (steps of 0.02 in ln V), and the shape and atoms relaxed, the pressure changes by +1.71 and −1.55 GPa, which is a bulk modulus of 81.5 GPa. Each 1% of volume changes a by 0.21%, b by 0.19% and c by 0.59%, and the angles too.", "The r²SCAN gap changes by +47 meV when squeezed and by −46 meV when stretched, so dE/d ln V is −2.33 eV and dE/dP is 28.5 meV per GPa.", "The least direct gap changes by +46 meV when squeezed and by −45 meV when stretched, so its dE/d ln V is −2.26 eV and its dE/dP is 27.8 meV per GPa."]}, "run_times": {"this_property": ["r²SCAN relaxation in a fixed cell, 7 runs (11 atoms, 240 k-points): from 8 s (1 step) to 23 s (4 steps) on 16 vCPUs (Intel Xeon), summing to 95 s.", "r²SCAN single point with band energies, 3 runs (11 atoms, bands at 67 k-points): from 17 s (80 k-points) to 17 s (4×4×4 k-mesh) on 4 vCPUs (Intel Xeon), summing to 51 s.", "Together these used 29 vCPU-minutes."]}}